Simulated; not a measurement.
{"material": "amorphous Si₇₇B₁₈C₅ at 2.479 g/cm³", "nominal_atomic_percent": {"B": 18.0, "C": 5.0, "Si": 77.0}, "how_its_cells_were_made": "Learned potentials (NEPs) cooled 6 melts of about 100 atoms (starting temperature 2500 to 2700 K) at 5.6 to 23 K/ps, at the stated density. Of several coolings of each, the amorphous one of lowest energy was annealed by the learned potential PET-MAD. The amorphous ones were 6 from NEP89. VASP, in r²SCAN+rVV10 without spin, then relaxed each glass's atoms at 0 K. Springs hindered gas molecules from forming while it was hot. The density is an input. So fast a quench leaves far more dangling bonds than a real film has, and the composition may really crystallise or unmix.", "cells": 6, "density": {"method": "It's an input.", "g_per_cm3": 2.48}, "pressure": {"method": "The static pressure at that density, in r²SCAN+rVV10 by our DFT code.", "known_error": "It was within 1.5 GPa of VASP's in 19 films. It depends on the quench, and isn't a prediction of a deposited film's stress.", "gpa": 1.1}, "thermal_conductivity": {"method": "Calculated by the harmonic theory of Allen and Feldman, in r²SCAN+rVV10 without spin, by our plane-wave PAW DFT code. That relaxed each cell's atoms again at its volume, to 0.003 eV/Å, and found its force constants by perturbation theory, at 500 eV and the k-point (¼, ¼, ¼). They were interpolated to 4×4×4 wavevectors. The long-ranged forces of the Born charges are left out in every cell, where the filled and empty levels at that k-point, which may be a defect's, lie within 0.5 eV, and the levels there are smeared by 0.05 eV. A mode's diffusivity sums its couplings to the others by the heat flux, and we gave that sum's delta function a Gaussian's standard deviation of 1.2 meV, which is four spacings of the lower half of the modes. The modes have Bose–Einstein statistics, and the structure is frozen at every temperature. Anharmonicity, the long free paths of sound waves, any electrons' heat and a film's interfaces are left out.", "known_error": "It failed its check, and can read far too low. For 17 films of silicon nitride, silicon and carbon at room temperature, it gave a median 0.7 of the measured value, and 0.4 to 1.0 for eight in ten. It told them apart no better than one constant does. Hydrogenated silicon came out at a third of the measured value, and a bulk diamond-like carbon at under a tenth. Three carbon films read 0.8 to 1.5 at room temperature, and 0.4 to 0.9 at 100 K.", "numerical_tests": "In tests on ten networks' cells, more k-points moved the value at 300 K by 1% or less, and the Born charges' forces by up to 3%. Twice the atoms raised silicon's by 11%. VASP's force constants, with our own sum, agreed within about 1% in one cell.", "cautions": ["Some of these results are doubtful; see the notes after them."], "at_300_k_w_per_m_k": 0.754, "its_standard_error_over_the_cells": 0.01, "by_cell_at_300_k_w_per_m_k": {"1": 0.728, "2": 0.789, "3": 0.768, "4": 0.726, "5": 0.782, "6": 0.732}, "thermal_diffusivity_at_300_k_mm2_per_s": 0.392, "by_temperature_w_per_m_k": {"100 K": 0.435, "150 K": 0.583, "200 K": 0.669, "250 K": 0.721, "300 K": 0.754, "400 K": 0.79, "500 K": 0.809, "600 K": 0.819}, "notes_on_the_results": {"cautions": ["In every cell, halving or doubling the Gaussian changes the value at 100 K by 11 to 15%."]}}, "minimum_thermal_conductivity": {"method": "Cahill and Pohl's formula, for comparison, with the speeds of sound from Voigt's averages of VASP's r²SCAN+rVV10 elastic constants. For those a learned potential proposed how the ions follow a strain.", "known_error": "For 17 films, the value at 300 K was a median 0.75 of the measured one, and 0.55 to 1.5 for eight in ten. It told them apart no better than one constant does.", "longitudinal_and_transverse_speeds_km_per_s": [8.24, 4.67], "at_300_k_w_per_m_k": 1.2, "at_high_temperature_w_per_m_k": 1.5}, "thermodynamics": {"method": "Our harmonic sums over the same r²SCAN+rVV10 modes of our DFT code, at constant volume.", "known_error": "They weren't checked against measurements. They leave out anharmonicity, expansion, the glass transition and the configurational entropy.", "heat_capacity_j_per_g_k": {"100 K": 0.296, "150 K": 0.472, "200 K": 0.607, "250 K": 0.706, "300 K": 0.777, "400 K": 0.867, "500 K": 0.918, "600 K": 0.949}, "vibrational_entropy_at_300_k_j_per_k_and_mole_of_atoms": 18.3, "zero_point_energy_mev_per_atom": 70.0}, "vibrations": {"method": "Our sums over the same harmonic r²SCAN+rVV10 modes and Allen–Feldman diffusivities of our DFT code, with the cells pooled. A participation ratio is 1 where all atoms share a mode's energy equally.", "known_error": "They weren't checked against measurements. In four cells of various glasses, VASP's wavenumbers agreed within about 5 cm⁻¹ (root mean square). So small a cell describes the lowest band poorly, and overstates a localised mode's participation ratio.", "columns": ["per cent of the modes", "their mean diffusivity in mm²/s", "per cent of the conductivity at 300 K", "their mean participation ratio at Γ"], "by_wavenumber_per_cm": {"0 to 100": [3.9, 1.33, 17.4, 0.36], "100 to 200": [22.4, 0.549, 39.9, 0.47], "200 to 300": [14.3, 0.48, 20.7, 0.43], "300 to 400": [16.4, 0.314, 13.9, 0.43], "400 to 500": [21.0, 0.141, 7.0, 0.33], "500 to 600": [7.8, 0.048, 0.8, 0.15], "600 to 700": [5.3, 0.025, 0.2, 0.06], "700 to 800": [4.6, 0.016, 0.1, 0.05], "800 to 900": [1.9, 0.004, 0.0, 0.04], "900 to 1000": [1.4, 0.004, 0.0, 0.03], "1000 to 1100": [0.8, 0.001, 0.0, 0.03], "1100 to 1200": [0.1, 0.0, 0.0, 0.02], "1200 to 1300": [0.1, 0.0, 0.0, 0.03], "1400 to 1500": [0.1, 0.0, 0.0, 0.02]}}, "run_times": ["r²SCAN+rVV10 relaxation, perturbation theory and Allen–Feldman sums in our DFT code, 6 runs (100 atoms): 534 to 711 s each on 16 vCPUs (AMD EPYC)."]}